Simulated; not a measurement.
{"formula": "HfS2", "space_group": "R-3m", "property": "point defect", "of": {"defect": "Hf vacancy"}, "method": {"name": "HSE06 supercell at one k-point, with the atoms held where r²SCAN+rVV10 left them after a search in PBEsol, and corrected for its size", "program": "VASP 6.6.1, with our DFT code for the band gap and the permittivities, and pydefect 0.10.1 for the correction", "known_error": "This sort of defect wasn't checked systematically, but donors' levels deeper than 0.1 eV were 0.3 eV from measured ones on average, and anion vacancies' 0.5 eV."}, "notes": ["Charges from +4 to −4 were calculated, in a supercell of 48 atoms whose images lie 9.6 Å apart. There, at one mean-value k-point, away from Γ, VASP relaxed 57 defect structures with PBEsol, and then, with r²SCAN+rVV10, the best at each charge that the defect held. A relaxation stops, often at its first step in the second functional, once it is predicted to gain under 4 meV more in the first or 8 meV in the second, and that gain is counted. One that runs out of steps may have up to 50 meV left. The size correction (after Kumagai and Oba) uses a static permittivity of 5 to 36 by axis.", "Only the nearest neighbours are listed, so longer bonds may be left out.", "The remaining notes are on the crystal's structure and ground state.", "The gap in r²SCAN+rVV10 is typically 20 to 30% too narrow, by our tests."], "caution": "Some of these results are doubtful; see the notes after them.", "structure": {"cell": {"a": 3.632, "c": 35.655}, "sites": [["Hf", "6c", 0, 0, 0.0824], ["S", "6c", 0, 0, 0.2106], ["S", "6c", 0, 0, 0.3755]], "relaxed_in": "r²SCAN+rVV10", "starting_structure": "a calculated one from the Alexandria database"}, "values": {"host_band_gap_eV": 1.82, "stable_charges": null, "transition_levels": [{"charges": "+4/+2", "above_valence_band_eV": null, "below_conduction_band_eV": null}, {"charges": "+2/0", "above_valence_band_eV": null, "below_conduction_band_eV": null}, {"charges": "0/-2", "above_valence_band_eV": 1.41, "below_conduction_band_eV": 0.41}]}, "ground_state": {"method": "r²SCAN+rVV10", "program": "our DFT code", "energy_above_hull_meV_per_atom": 0, "magnetic_order": "none"}, "notes_on_the_results": {"notes": ["VASP then ran HSE06 on nine of the defect's structures and on the perfect cell, with the atoms held. Those are the states that were stable in r²SCAN or might become so, and the hybrid hasn't tested any other charge. The valence-band top is the perfect cell's highest level, moved by r²SCAN's step from its k-point to the true top, and the gap of 1.8 eV is HSE06's by our DFT code. These values leave out spin–orbit coupling, which hardly changes the ground state's gap.", "A carrier is widely spread in the hybrid. In so small a cell its exchange with itself and the size correction then make its level too deep, so that isn't settled.", "A hybrid can put a charge's structures and spins in another order than r²SCAN+rVV10 does, and tends to favour bonds between anions. So any other one that r²SCAN+rVV10 had relaxed was to be repeated too, if by r²SCAN+rVV10's differences of energy it would come within 0.2 eV of being stable in HSE06, or within 0.8 eV where it has more such bonds than r²SCAN+rVV10's choice. That added one run, at a charge of +2, but that changes none of the stable states.", "As the Fermi level rises through the gap, the defect's charge seems to go from +4 to +2, then 0, then −2. A charge between +4 and +2 may be stable too. (0/−2) lies 1.41 eV above the valence-band top and 0.41 eV below the conduction-band bottom. It takes more than one electron at once (negative U), and there the charge −1 lies 0.41 eV higher.", "At a charge of −2, its 6 nearest S (at first 2.54 Å away) move by up to 0.3 Å outwards and 0.7 Å inwards, and two S have formed a bond of 2.11 Å. At a charge of 0, its 6 nearest S (at first 2.54 Å away) move by up to 0.5 Å outwards and 0.7 Å inwards, and 4 atoms have between them formed 2 S–S bonds of 2.12 Å. At a charge of +2, one S atom nearby moves 1.1 Å away from the site, and then has 1 S at 2.13 Å, while 4 other S atoms move 0.6 to 1.1 Å towards the site, and 6 atoms have between them formed 3 S–S bonds of 2.13 Å. At a charge of +4, one S atom nearby moves 1.2 Å towards the site, and then has 1 S at 2.07 Å, while 3 other S atoms move 0.7 to 1.2 Å, and 6 atoms have between them formed 3 S–S bonds of 2.07 to 2.13 Å.", "At a charge of +4 a carrier has a wide orbital, which in so small a cell gains up to 0.12 eV too much by exchange with itself, so it may be bound that much less.", "Where this defect's charge is +4, +3 or +2, an atom has left its site, or a carrier lies some way off, so the defect has no clear centre. The size correction's point charge is then put at whichever of several places, among the defect's parts, makes the correction largest. One point charge describes so extended a defect only roughly, so those energies and their levels are less sure.", "At a charge of −2 or above, the vacancy's holes can bond the anions around it in many ways. So further starting structures brought those anions together, or moved one towards the empty site. The most promising new structures, if any, were also relaxed in r²SCAN+rVV10, and count where it finds them clearly lower. A still lower one isn't ruled out. That near the valence-band top, and at so high a charge, (+4/+2) may not lie in the gap at all, given the error of the correction for the cell's size. Not every starting structure settled in the search for a distortion that traps a hole at a charge of −4, so a lower state at a charge of −3 may have been missed.", "Any figure here that rests on the energy at a charge of +4 may be only rough. The size correction takes the defect for one point charge, which fits at least one of its states there poorly.", "At one or more charges, the potentials at the distant atoms, on which the correction for the supercell's size is aligned, disagree among themselves. So that correction is unusually uncertain there, and the values that it's likeliest to spoil aren't given."]}, "run_times": {"this_property": ["Our DFT code, r²SCAN single point, 2 runs (6 atoms): 6 s (100 k-points) and 9 s (338 k-points) on 4 vCPUs (AMD EPYC).", "Our DFT code, r²SCAN single point with band energies, 4 runs (6 atoms): from 6 s (100 k-points, bands at 39 k-points) to 9 s (100 k-points, bands at 61 k-points) on 4 vCPUs (AMD EPYC), summing to 29 s.", "Our DFT code, HSE06 single point with band energies, 2 runs (6 atoms, 128 k-points): 23 s (bands at 1 k-point) and 40 s (bands at 2 k-points) on 16 vCPUs (AMD EPYC).", "Our DFT code, r²SCAN DFPT Γ-point phonons, permittivity and Born charges with their ground state (6 atoms, 128 k-points, further k-points of its own for the field's response): 25 s on 16 vCPUs (AMD EPYC).", "pydefect, finite-size charge corrections, 63 runs: 2 to 4 s each on 4 vCPUs, summing to 3.0 min.", "Its runs, timed or not, include those on the perfect crystal, and the semilocal search for the defect's structures."]}}